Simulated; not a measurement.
{"formula": "FeCo5", "space_group": "Cmmm", "property": "relaxed structure and formation energy", "method": {"name": "r²SCAN", "program": "dft", "known_error": "On magnetic metals in our tests, it missed measured formation enthalpies by 0.08 eV per atom and volumes by 2% on average. Its competing phases and elements may have used any of our builds. Put on one zero, their energies agreed within 0.13 meV per atom in nine of ten, but about one magnetic run in fifty ended in another state."}, "notes": ["A learned potential took the relaxation's first steps, and DFT finished it. No distortion of lower symmetry was looked for, except any that an order of spins or orbitals brings, so the crystal may be unstable against one.", "The hull is built from a list of measured and predicted phases of these elements, in the same method. Most of those were relaxed by a learned potential and then loosely by DFT, which in a few left the potential's cell as it was.", "In our tests the cohesive energies of 22 transition metals missed by 0.4 eV per atom on average, and a compound carries its elements' errors in proportion.", "The states at the Fermi level are averaged over about 0.1 eV.", "A label such as Co1 counts that element's sites, in the structure's order.", "The formation energy is relative to ferromagnetic bcc Fe and ferromagnetic fcc Co (lower in r²SCAN than its usual form).", "r²SCAN puts the magnetic metals Cr, Fe and Co too low in energy beside many of their compounds, so one that has been made can seem unstable, most of all where that element is among its competing phases. In our tests, the formation energies of CoSb, Co₂P, Zr₂Co, HfCo₂, FeGe, FeSi and Cr₃Si lay about 0.1 to 0.2 eV per atom above measured ones, but those of Pt's alloys with Cr or Fe (CrPt₃, FePt, FePt₃ and Fe₃Pt) lay about as far below.", "r²SCAN can give a metal moments that are too large, or that the real one lacks, and can choose the wrong order."], "caution": "Some of these results are doubtful; see the notes after them.", "values": {"formation_energy_eV_per_atom": -0.07, "energy_above_hull_meV_per_atom": 3, "cohesive_energy_eV_per_atom": 4.79, "band_gap_eV": 0.0, "states_at_fermi_level_per_eV_per_atom": 0.74, "unenhanced_sommerfeld_coefficient_mJ_per_K2_per_mol_of_atoms": 1.73, "density_g_per_cm3": 8.73, "volume_Å3_per_atom": 11.12, "magnetic_order": "ferromagnetic", "kind_of_order_is_decided_in_this_method": true, "net_moment_μB_per_formula_unit": 12.42, "dimensions_of_bonding": 3, "is_polar": false, "nearest_neighbours_Å": {"Co–Co": 2.41, "Fe–Co": 2.42}, "neighbours": {"Fe": "12 Co (4 at 2.42, 4 at 2.44 and 4 at 2.82 Å) and 2 Fe at 2.81 Å", "Co1": "4 Fe at 2.44 Å and 10 Co (4 at 2.45, 4 at 2.80 and 2 at 2.81 Å)", "Co2": "2 Fe at 2.42 Å and 12 Co (6 at 2.44 to 2.46 and 6 at 2.80 to 2.81 Å)", "Co3": "12 Co (8 at 2.41 to 2.45 and 4 at 2.81 Å) and 2 Fe at 2.82 Å"}, "lowest_mixture_of_other_formulas": [{"formula": "Co", "share_of_atoms": 0.611}, {"formula": "Fe3Co4", "space_group": "I4/mmm", "share_of_atoms": 0.389, "formation_energy_eV_per_atom": -0.189, "structure_is_from": "Alexandria"}], "energy_above_that_mixture_meV_per_atom": 3}, "structure": {"cell": {"a": 2.811, "b": 11.928, "c": 3.978}, "sites": [["Fe", "2a", 0, 0, 0], ["Co", "2c", 0.5, 0, 0.5], ["Co", "4i", 0, 0.3347, 0], ["Co", "4j", 0, 0.1678, 0.5]], "relaxed_in": "r²SCAN", "before_relaxation": {"source": "a calculated one from the Alexandria database", "space_group": "Amm2", "cell": {"a": 4.071, "b": 2.487, "c": 13.009}, "sites": [["Fe", "2a", 0, 0, 0], ["Co", "2a", 0, 0, 0.3317], ["Co", "2a", 0, 0, 0.6678], ["Co", "2b", 0.5, 0, 0.1108], ["Co", "2b", 0.5, 0, 0.4421], ["Co", "2b", 0.5, 0, 0.7776]]}}, "notes_on_the_results": {"notes": ["The crystal's relaxation moved far from the starting structure.", "The crystal's relaxation began in space group Amm2 with 6 atoms in the primitive cell, and ended within 0.03 Å of the higher symmetry of space group Cmmm.", "Another structure of this formula, one from Alexandria in space group Cmmm too, with much the same sites, lies 56 meV per atom above the crystal."]}, "run_times": {"relaxation_and_ground_state": ["The learned potential PET-OMat, first guess at the structure, which DFT may not use (6 atoms): 10 s on 4 vCPUs (AMD EPYC).", "r²SCAN single point, 40 runs (6 atoms): from 13 s (750 k-points, spin-polarised, light settings) to 1.9 min (864 k-points, spin-polarised, light settings) on 4 vCPUs (AMD EPYC), summing to 24 min.", "r²SCAN single point, 30 runs (spin-polarised): from 9 s (12 atoms, 432 k-points, light settings) to 70 s (24 atoms, 336 k-points) on 16 vCPUs (AMD EPYC), summing to 10 min.", "r²SCAN relaxation, 11 runs (spin-polarised): from 12 s (12 atoms, 280 k-points, 2 steps) to 85 s (24 atoms, 168 k-points, 8 steps) on 16 vCPUs (AMD EPYC), summing to 6.2 min.", "r²SCAN single point with band energies (6 atoms, 1,512 k-points, bands at 561 k-points, spin-polarised): 23 s on 16 vCPUs (AMD EPYC).", "Together these used 6.1 vCPU-hours."]}}